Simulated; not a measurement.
{"formula": "K2FeP2S6", "space_group": "P2_1/c", "property": "electronic permittivity and Born charges", "method": {"name": "HSE06 perturbation theory, with the ions held, on the structure from r²SCAN, in its magnetic order", "program": "dft", "known_error": "In our tests of HSE06 on 15 magnetic insulators, beside four in which it gave no value or didn't finish, the electronic permittivity was typically 6% from the measured one, and no crystal's mean error was much over 10%, except in two compounds of Eu, whose values were 20 and 51% too high."}, "notes": ["The indices and the reflectance, at normal incidence, hold well below the gap and above the vibrations, and the polarisability is by Clausius and Mossotti's relation. A single permittivity is a mean over directions, and the single index and the reflectance follow from the mean electronic permittivity. The principal indices are listed lowest first, and the birefringence is their spread.", "Tensors have x along a and y in the plane of a and b, and a Born tensor is that of the atom at its site's listed position, with a row for each direction of the field. An element's sites are numbered in the structure's order.", "The structure's stability wasn't tested in HSE06.", "The remaining notes are on the crystal's structure and ground state.", "r²SCAN can choose the wrong magnetic order, or give one to a crystal that really has none."], "caution": "Some of these results are doubtful; see the notes after them.", "structure": {"cell": {"a": 6.042, "b": 12.295, "c": 8.55, "beta": 121.59}, "sites": [["K", "4e", 0.3224, 0.1885, 0.5377], ["Fe", "2a", 0, 0, 0], ["P", "4e", 0.346, 0.5325, 0.3654], ["S", "4e", 0.0696, 0.0841, 0.7566], ["S", "4e", 0.1984, 0.663, 0.4244], ["S", "4e", 0.4493, 0.0601, 0.2576]], "relaxed_in": "r²SCAN", "starting_structure": "a measured one from the Crystallography Open Database"}, "values": {"electronic_permittivity": 4.0, "refractive_index": 2.0, "principal_refractive_indices": [1.869, 1.911, 2.202], "birefringence": 0.333, "reflectance_below_the_gap": 0.111, "electronic_polarisability_Å3_per_formula_unit": 32.3, "electronic_permittivity_tensor": [[4.85, 0, -0.05], [0, 3.65, 0], [-0.05, 0, 3.5]], "born_charges_e": [{"site": "K", "mean": 1.34, "tensor": [[1.22, 0.06, -0.06], [0.07, 1.48, -0.03], [-0.08, -0.06, 1.3]]}, {"site": "Fe", "mean": 1.7, "tensor": [[2.83, 0.17, 0.31], [-0.01, 0.9, 0.17], [-0.03, 0.22, 1.38]]}, {"site": "P", "mean": 2.04, "tensor": [[3.54, 0.14, -0.5], [0.11, 1.56, 0.33], [-0.21, 0.22, 1.03]]}, {"site": "S1", "mean": -1.34, "tensor": [[-1.82, 0.26, -0.02], [0.23, -1.09, 0.31], [-0.09, 0.44, -1.1]]}, {"site": "S2", "mean": -1.41, "tensor": [[-1.87, 0.32, 0.14], [0.29, -1.63, -0.11], [0.04, 0.09, -0.74]]}, {"site": "S3", "mean": -1.48, "tensor": [[-2.49, 0.15, 0.28], [0.2, -0.77, -0.19], [0.36, -0.23, -1.18]]}]}, "ground_state": {"method": "r²SCAN", "program": "dft", "energy_above_hull_meV_per_atom": 0, "magnetic_order": "antiferromagnetic"}, "notes_on_the_results": {"notes": ["Where the gap without exact exchange is narrow or closed, as it is here, HSE06's electronic permittivity can be far off.", "The remaining notes are on the crystal's structure and ground state.", "Without a U, the gap in r²SCAN of a compound with moments on an open d shell can be several times too narrow."]}, "run_times": {"this_property": ["HSE06 single point (44 atoms, 8 k-points, spin-polarised): 3.4 min on 16 vCPUs (Intel Xeon).", "HSE06 DFPT permittivity and Born charges with their ground state (44 atoms, 8 k-points, further k-points of its own for the field's response, spin-polarised): 22 min on 32 vCPUs (Intel Xeon).", "Together these used 13 vCPU-hours."]}}